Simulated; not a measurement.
{"formula": "CaY3As4", "space_group": "P2/c", "property": "plasma frequency and Fermi velocity", "method": {"name": "r²SCAN+rVV10", "program": "The DFT code and BoltzTraP2 26.3.1", "known_error": "In our tests on 28 metals, its plasma frequencies missed the measured ones by 13% in the median and were mostly too high, most of all in the magnets Fe and FeSn, at 1.7 and 2.6 times the measured."}, "notes": ["BoltzTraP2 interpolated the bands from 427 irreducible k-points. The sums over the Fermi surface are at 300 K, without spin–orbit coupling. The plasma frequency is Drude's, unscreened. All electrons are taken to have one mean free path λ, which isn't calculated. Correlations that make electrons heavier are left out."], "structure": {"cell": {"a": 7.153, "b": 8.271, "c": 7.142, "beta": 109.56}, "sites": [["Ca", "2e", 0, 0.1236, 0.25], ["Y", "2e", 0, 0.6263, 0.25], ["Y", "2f", 0.5, 0.3742, 0.25], ["Y", "2f", 0.5, 0.8762, 0.25], ["As", "4g", 0.2518, 0.3787, 0.5036], ["As", "4g", 0.2574, 0.1292, 0.999]], "relaxed_in": "r²SCAN+rVV10", "starting_structure": "a calculated one from the Alexandria database"}, "values": {"plasma_frequency_eV": 2.8, "rms_fermi_velocity_1e5_m_per_s": 4.62, "resistivity_times_mean_free_path_1e-16_ohm_m2": 31.5, "lowest_plasma_frequency_eV": 2.5, "highest_plasma_frequency_eV": 3.01, "resistivity_times_mean_free_path_along_best_axis_1e-16_ohm_m2": 27.7, "resistivity_times_mean_free_path_along_worst_axis_1e-16_ohm_m2": 40.9}, "ground_state": {"method": "r²SCAN+rVV10", "program": "dft", "energy_above_hull_meV_per_atom": 60, "magnetic_order": "none"}, "notes_on_the_results": {"notes": ["The plasma frequency is 3.01 eV normal to the ab plane, 2.85 along a and 2.50 along b, with a root mean square of 2.80. On their own k-mesh, these sums have 0.35 states per eV and atom at the Fermi level.", "The resistivity times λ is 27.7 × 10⁻¹⁶ Ω m² at 7° from c, 28.9 at 7° from the normal to the bc plane and 40.9 along b, with a harmonic mean of 31.5."]}, "run_times": {"this_property": ["r²SCAN+rVV10 single point with band energies, 5 runs (16 atoms, 120 k-points): from 24 s (bands at 63 k-points) to 87 s (bands at 320 k-points) on 16 vCPUs (Intel Xeon), summing to 4.2 min.", "BoltzTraP2, band interpolation and Boltzmann transport, 3 runs (16 atoms, 8 bands): from 3 s (427 irreducible k-points) to 4 s (160 irreducible k-points) on 4 vCPUs (AMD EPYC), summing to 11 s.", "Together these used 68 vCPU-minutes."]}}